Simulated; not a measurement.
{"reaction": "Mg(iPr-amd)2 + H2O → Mg(OH)(iPr-amd) + HiPr-amd", "what": "Exchange of iPr-amd in bis(N,N'-diisopropylacetamidinato)magnesium with H2O, in the gas", "ligands": {"iPr-amd": "N,N'-diisopropylacetamidinato", "OH": "hydroxo"}, "about": "Each species is calculated as one uncharged molecule in vacuum, in its lowest form found, whatever its form in a real solid, liquid or vapour. Molecules are chosen to fill series, and some have never been made.", "series": ["Exchange of iPr-amd in M(iPr-amd)2 with H2O, in the gas", "Exchange of X in MgX2 with H2O, in the gas", "Exchange of iPr-amd in Mg(iPr-amd)2 with a co-reactant, in the gas"], "method": {"program": "The DFT code, in Gaussian basis sets, with all electrons and scalar relativity (X2C).", "structures": "Shapes, conformers and spins were searched with the learned potential OrbMol-v2. The lowest few of each spin were then relaxed in PBE0-D3(BJ), which also gave the harmonic vibrations. That used x2c-TZVPPall on C and H, and the energies' basis on other atoms.", "energies": "Single points on those structures, each with a search for lower electronic states, in x2c-TZVPPall (quadruple zeta from K on) with added diffuse functions, and with no counterpoise correction. Open shells are unrestricted, and so is a singlet where that lowers it. Each species has the spin that is lowest in ωB97M-V, which is the main method. ωB97M(2) is a double hybrid.", "thermal_terms": "An ideal gas at 1 bar, of rigid rotors with PBE0-D3(BJ)'s unscaled harmonic vibrations. The entropy of modes under about 100 cm⁻¹ is damped by Grimme's formula. Only one conformer counts, so entropies and free energies of floppy molecules are rough. All the methods share these terms, and the spin–orbit shift.", "charges_and_bond_orders": "Intrinsic charges and spin populations come from the DFT code's own form of intrinsic atomic orbitals, and bond orders are Wiberg–Mayer indices in similar orbitals.", "spin_orbit_coupling": "Only degenerate radicals' first-order lowering is counted, from their PBE0 orbitals, or for a free atom from the DFT code's built-in PBE atom."}, "check_against_measurements": "This reaction counts as unchecked, as the check had too few cases like it. On 30 measured exchange enthalpies (nearly all the mean, per ligand, of replacing all of a centre's halides, methyls or hydrides with HF or water), ωB97M-V is off by a mean of 5 kJ/mol (11%), and passes the marks that were set beforehand.", "check_of_the_search": "Of 139 random reactions that were searched again, with 2.5 times the effort and other random starts, 0 of 263 species and 2 of 32 saddles came out over 4 kJ/mol lower. The largest fall in a barrier was 41 kJ/mol (13%). The reaction enthalpies moved by a mean of 0.1 kJ/mol (0.04%). That leaves out 1 whose repeat hadn't ended.", "products_less_reactants": {"enthalpy_at_298_K_kJ_per_mol": {"ωB97M-V": 57.0, "PBE0-D3(BJ)": 61.9, "r²SCAN-D4": 58.2, "ωB97M(2)": 59.3}, "agreement": "The 4 values agree on its sign. They span 5 kJ/mol, or 9% of ωB97M-V's.", "its_parts_kJ_per_mol": {"ωB97M-V electronic energy": 55.3, "spin–orbit shift": 0.0, "PBE0-D3(BJ) zero-point energy": 4.9, "heating to 298 K": -3.3}, "PBE0-D3(BJ)_entropy_at_298_K_J_per_mol_K": 66, "ωB97M-V_Gibbs_energy_at_1_bar_kJ_per_mol": {"298 K": 37, "500 K": 22, "700 K": 5}, "D3(BJ)_dispersion's_part_of_PBE0's_value_kJ_per_mol": 17.7}, "barrier": {"path": "One step, in the reactant's spin, in which one molecule of the co-reactant binds to the centre, and passes a hydrogen to the leaving ligand's donor atom. No other mechanism was searched, and one may be faster. Any complex of the two reactants isn't calculated here. Where a Lewis acid meets a base such as NH3 or H2O, the barrier from their complex can be higher by 100 kJ/mol or more.", "search": "It's the lowest found in 128 tries with the learned potential OrbMol-v2, refined in ωB97M-V. Only the potential's own saddle, which lies close by, was followed downhill to both sides. ", "check_against_measurements": "This kind of step is unchecked, as the check had no such case. A check on 9 measured activation energies (of β-hydride elimination from alkyls of B, Al and Ga, and of the decay of SiH4, Si2H6 and GeH4) missed its marks, as only 5 gave a saddle in PBE0. With ωB97M-V added for such saddles, 9 of the same cases give one, and ωB97M-V is off by a mean of 10 kJ/mol (6.3%), and most on Si2H6, whose saddle lies under its products. Its changes between like molecules are 83% off, and too few are clear for a verdict.", "notes": ["PBE0-D3(BJ) gave no saddle here that could be followed down to both sides, so for this barrier the structures and vibrations of the saddle and the reactants are ωB97M-V's.", "The saddle lies below the separate reactants, which first bind to each other.", "In enthalpy the saddle lies below the separate products, so parting those takes more than this barrier."], "from_the_separate_reactants_to_the_saddle_without_tunnelling": {"enthalpy_at_298_K_kJ_per_mol": {"ωB97M-V": -43.4, "PBE0-D3(BJ)": -46.2, "r²SCAN-D4": -49.6, "ωB97M(2)": -40.3}, "agreement": "The 4 values agree on its sign. They span 9 kJ/mol, or 22% of ωB97M-V's.", "its_parts_kJ_per_mol": {"ωB97M-V electronic energy": -45.5, "spin–orbit shift": 0.0, "ωB97M-V zero-point energy": 8.7, "heating to 298 K": -6.6}, "ωB97M-V_entropy_at_298_K_J_per_mol_K": -170, "ωB97M-V_Gibbs_energy_at_1_bar_kJ_per_mol": {"298 K": 7, "500 K": 42, "700 K": 76}, "D3(BJ)_dispersion's_part_of_PBE0's_value_kJ_per_mol": -19.8}, "saddle_in_ωB97M-V_with_PBE0's_charges_and_orders": {"imaginary_wavenumber_cm⁻¹": 46, "breaking": [{"bond": "O–H", "length_Å": 1.024, "order": 0.63}, {"bond": "Mg–N", "length_Å": 2.614, "order": 0.05}], "forming": [{"bond": "N–H", "length_Å": 1.652, "order": 0.21}, {"bond": "Mg–O", "length_Å": 2.051, "order": 0.14}], "moving_hydrogen's_intrinsic_charge_e": 0.36, "centre's_intrinsic_charge_e": 1.57, "atoms_Å": "Mg 0.000 0.000 0.000; C -3.507 1.491 0.288; C -2.528 2.048 -0.744; C -2.881 1.556 -2.145; N -1.185 1.627 -0.413; C -0.233 2.447 0.009; C -0.437 3.941 0.077; N 0.897 1.841 0.362; C 2.072 2.559 0.816; C 3.296 1.684 0.575; C 1.969 2.940 2.293; H -3.424 0.402 0.319; H -4.539 1.754 0.047; H -3.275 1.872 1.284; H -2.614 3.139 -0.739; H -3.909 1.806 -2.410; H -2.213 1.995 -2.886; H -2.766 0.471 -2.189; H -0.762 4.322 -0.890; H -1.218 4.175 0.801; H 0.466 4.465 0.370; H 2.214 3.476 0.233; H 4.209 2.188 0.895; H 3.210 0.751 1.134; H 3.387 1.435 -0.482; H 1.861 2.040 2.902; H 2.859 3.476 2.627; H 1.099 3.571 2.479; C -1.978 -2.963 -2.662; C -2.338 -2.984 -1.181; C -3.759 -2.456 -0.985; N -1.355 -2.188 -0.462; C -1.213 -2.273 0.853; C -1.944 -3.296 1.694; N -0.377 -1.412 1.419; C -0.131 -1.384 2.851; C 1.364 -1.217 3.099; C -0.913 -0.238 3.491; H -2.690 -3.544 -3.249; H -1.991 -1.936 -3.036; H -0.983 -3.379 -2.826; H -2.308 -4.033 -0.861; H -4.039 -2.436 0.069; H -3.829 -1.435 -1.364; H -4.485 -3.071 -1.519; H -1.226 -3.961 2.174; H -2.512 -2.804 2.484; H -2.626 -3.903 1.110; H -0.441 -2.319 3.324; H 1.587 -1.173 4.166; H 1.715 -0.290 2.641; H 1.923 -2.043 2.659; H -0.613 0.710 3.037; H -1.985 -0.361 3.329; H -0.729 -0.177 4.566; O 0.799 -1.142 -1.505; H -0.008 -1.741 -1.310; H 0.763 -0.879 -2.426"}}, "rates": {"method": "Transition-state theory for this one path, with no tunnelling or recrossing, for a free precursor molecule in 100 Pa of the co-reactant. It's capped where the step or its reverse would outrun the collisions of hard spheres 5 Å across. Where the two bind by over about 90 kJ/mol, most of the precursor can be held as their complex, and reacts more slowly than this. It's the forward rate alone, in the high-pressure limit, so a small molecule at a reactor's pressure can be far slower, and a surface far faster. The rates aren't checked against measurements, and an error of 10 kJ/mol changes one 8-fold at 300 °C. The methods share their entropies, whose error can be tenfold too, and isn't in the spread.", "200 °C": {"log10_of_the_rate_per_s": {"ωB97M-V": 4.0, "PBE0-D3(BJ)": 3.5, "r²SCAN-D4": 3.9, "ωB97M(2)": 3.7}, "spread_across_methods_in_powers_of_ten": 0.5, "in_ωB97M-V": {"set_by": "the products' parting", "ΔH_kJ_per_mol": 56, "log10_of_the_prefactor_of_exp(−ΔH/RT)_per_s": 10.2}}, "300 °C": {"log10_of_the_rate_per_s": {"ωB97M-V": 5.1, "PBE0-D3(BJ)": 4.7, "r²SCAN-D4": 5.0, "ωB97M(2)": 4.9}, "spread_across_methods_in_powers_of_ten": 0.4, "in_ωB97M-V": {"set_by": "the saddle", "ΔH_kJ_per_mol": -44, "log10_of_the_prefactor_of_exp(−ΔH/RT)_per_s": 1.2}}, "400 °C": {"log10_of_the_rate_per_s": {"ωB97M-V": 4.6, "PBE0-D3(BJ)": 4.9, "r²SCAN-D4": 5.1, "ωB97M(2)": 4.4}, "spread_across_methods_in_powers_of_ten": 0.7, "in_ωB97M-V": {"set_by": "the saddle", "ΔH_kJ_per_mol": -43, "log10_of_the_prefactor_of_exp(−ΔH/RT)_per_s": 1.3}}}, "species": [{"species": "Mg(iPr-amd)2", "name": "bis(N,N'-diisopropylacetamidinato)magnesium", "formula": "C16H34MgN4", "spin": "singlet", "starts_relaxed": {"by the learned potential": 48, "by DFT, until clearly higher": 2}, "in_PBE0-D3(BJ)": {"bonds_to_the_centre": [{"ligand": "iPr-amd", "count": 2, "binds": "by 2 of its 2 possible donor atoms", "distances_Å": {"Mg–N": [2.048, 2.05]}, "sum_of_those_bonds'_orders": 0.38, "ligand's_intrinsic_charge_e": -0.78}], "angles_degrees": {"N–Mg–N": [66, 134, 135]}, "centre's_charge_e": {"intrinsic": 1.56, "Bader": 1.72}, "dipole_moment_D": 0.05, "highest_filled_level_eV": -5.4, "orbital_gap_eV": 5.13, "zero_point_energy_kJ_per_mol": 1282.3, "entropy_at_298_K_J_per_mol_K": 746, "strongest_harmonic_infrared_bands_[cm⁻¹,km/mol]": [[1461, 210], [1526, 156], [1569, 1465], [3038, 198], [3117, 337]], "atoms_Å": "Mg 0.000 0.000 0.000; C -3.233 1.762 0.046; C -2.165 2.402 -0.827; C -2.548 2.307 -2.300; N -0.911 1.748 -0.561; C 0.278 2.284 -0.804; C 0.472 3.684 -1.314; N 1.302 1.475 -0.568; C 2.677 1.880 -0.699; C 3.493 0.695 -1.191; C 3.226 2.396 0.628; H -3.324 0.699 -0.193; H -4.207 2.231 -0.111; H -2.970 1.849 1.101; H -2.117 3.466 -0.554; H -3.511 2.786 -2.493; H -1.797 2.781 -2.934; H -2.620 1.257 -2.596; H 0.871 3.656 -2.330; H -0.459 4.244 -1.331; H 1.192 4.221 -0.698; H 2.775 2.682 -1.442; H 4.548 0.957 -1.299; H 3.419 -0.131 -0.479; H 3.120 0.344 -2.154; H 3.161 1.611 1.385; H 4.272 2.700 0.536; H 2.650 3.251 0.987; C 0.173 -2.337 -2.841; C -0.477 -2.898 -1.586; C -1.962 -3.153 -1.819; N -0.260 -1.968 -0.509; C -0.307 -2.290 0.777; C -0.510 -3.691 1.278; N -0.167 -1.262 1.604; C -0.118 -1.400 3.035; C 1.321 -1.544 3.524; C -0.779 -0.186 3.670; H 0.045 -3.011 -3.689; H -0.280 -1.375 -3.099; H 1.240 -2.174 -2.682; H 0.006 -3.862 -1.373; H -2.434 -3.575 -0.930; H -2.467 -2.211 -2.050; H -2.123 -3.842 -2.652; H 0.251 -3.950 2.014; H -1.480 -3.771 1.773; H -0.478 -4.420 0.473; H -0.677 -2.288 3.359; H 1.365 -1.643 4.612; H 1.899 -0.662 3.236; H 1.803 -2.416 3.080; H -0.254 0.725 3.369; H -1.816 -0.099 3.344; H -0.759 -0.246 4.760"}}, {"species": "H2O", "name": "water", "formula": "H2O", "smiles": "O", "spin": "singlet"}, {"species": "Mg(OH)(iPr-amd)", "name": "(N,N'-diisopropylacetamidinato)(hydroxo)magnesium", "formula": "C8H18MgN2O", "spin": "singlet", "starts_relaxed": {"by the learned potential": 32, "by DFT, until clearly higher": 2}, "in_PBE0-D3(BJ)": {"bonds_to_the_centre": [{"ligand": "OH", "count": 1, "distances_Å": {"Mg–O": 1.798}, "bond_order": 0.32, "relaxed_force_constant_N_per_m": 220, "ligand's_intrinsic_charge_e": -0.87}, {"ligand": "iPr-amd", "count": 1, "binds": "by 2 of its 2 possible donor atoms", "distances_Å": {"Mg–N": [2.026, 2.033]}, "sum_of_those_bonds'_orders": 0.41, "ligand's_intrinsic_charge_e": -0.76}], "angles_degrees": {"N–Mg–N": [67], "N–Mg–O": [143, 150]}, "centre's_charge_e": {"intrinsic": 1.63, "Bader": 1.73}, "dipole_moment_D": 3.78, "highest_filled_level_eV": -5.92, "orbital_gap_eV": 5.5, "zero_point_energy_kJ_per_mol": 674.5, "entropy_at_298_K_J_per_mol_K": 534, "strongest_harmonic_infrared_bands_[cm⁻¹,km/mol]": [[156, 102], [759, 116], [1459, 132], [1561, 811], [3120, 138]], "atoms_Å": "Mg 0.000 0.000 0.000; O 0.621 -1.685 -0.100; H 1.412 -2.189 -0.239; C 2.533 2.554 -0.819; C 1.302 3.066 -0.090; C 1.671 3.566 1.302; N 0.326 2.007 -0.035; C -0.976 2.202 0.151; C -1.605 3.561 0.253; N -1.691 1.088 0.250; C -3.127 1.080 0.384; C -3.806 1.012 -0.980; C -3.536 -0.103 1.247; H 3.296 3.330 -0.894; H 2.964 1.705 -0.283; H 2.276 2.223 -1.827; H 0.913 3.916 -0.667; H 0.797 3.953 1.829; H 2.082 2.745 1.895; H 2.418 4.361 1.252; H -2.464 3.635 -0.413; H -1.967 3.723 1.270; H -0.904 4.354 0.010; H -3.466 1.993 0.889; H -4.894 1.011 -0.881; H -3.509 0.096 -1.498; H -3.520 1.857 -1.608; H -3.207 -1.038 0.786; H -3.081 -0.036 2.236; H -4.620 -0.146 1.366"}}, {"species": "HiPr-amd", "name": "N,N'-diisopropylacetamidine", "formula": "C8H18N2", "smiles": "CC(=NC(C)C)NC(C)C", "spin": "singlet"}], "run_times": ["search over shapes, conformers and spins, with the learned potential OrbMol-v2, 4 runs (3 to 55 atoms): 13 to 646 s each on 4 vCPUs (AMD EPYC).", "PBE0-D3(BJ) relaxations and vibrations, in the DFT code (55 atoms): 643 s on 32 vCPUs (AMD EPYC).", "single points in four functionals, with PBE0's charges and bond orders, in the DFT code, 3 runs (55 to 58 atoms): 279 to 312 s each on 32 vCPUs (AMD EPYC).", "PBE0-D3(BJ) relaxations and vibrations, in the DFT code (3 atoms): 7 s on 4 vCPUs (AMD EPYC).", "single points in four functionals, with PBE0's charges and bond orders, in the DFT code, 2 runs (3 atoms): 9 to 13 s each on 4 vCPUs (AMD EPYC).", "PBE0-D3(BJ) relaxations and vibrations, in the DFT code, 2 runs (28 to 30 atoms): 95 to 296 s each on 16 vCPUs (AMD EPYC).", "single points in four functionals, with PBE0's charges and bond orders, in the DFT code, 2 runs (28 to 30 atoms): 60 to 129 s each on 16 vCPUs (AMD EPYC).", "search for the saddle point, with the learned potential OrbMol-v2, 2 runs (58 atoms): 5,224 to 8,300 s each on 4 vCPUs (AMD EPYC).", "PBE0-D3(BJ) saddle search and vibrations, in the DFT code (58 atoms): 855 s on 32 vCPUs (AMD EPYC).", "ωB97M-V saddle search, relaxations and vibrations, in the DFT code (58 atoms): 107 s on one H100."]}